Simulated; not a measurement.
{"formula": "Rb2NaNbSe4", "space_group": "Fddd", "property": "spin–orbit splittings at the band edges", "method": {"name": "r²SCAN with spin–orbit coupling", "program": "dft", "known_error": "In our tests on 11 semiconductors with no atom heavier than tellurium, r²SCAN's split-off energies were typically 5% under the measured ones (in Carrier and Wei, arXiv:cond-mat/0403409), while its gaps are usually too narrow, and its spin splittings have had only one test against measurement (Sakano et al., arXiv:1205.3005)."}, "notes": ["The bands, and so the gap, were made self-consistent with spin–orbit coupling, with no atom moved.", "The crystal has an inversion, which with time reversal keeps every level twofold, so no band's spins are split.", "Coordinates of k are in the reciprocal axes of the conventional cell.", "The remaining notes are on the crystal's structure and ground state.", "The gap in r²SCAN+rVV10 is typically 20 to 30% too narrow, by our tests."], "structure": {"origin_choice": 2, "cell": {"a": 6.771, "b": 13.801, "c": 23.461}, "sites": [["Rb", "16g", 0.125, 0.125, 0.4426], ["Na", "8a", 0.125, 0.125, 0.125], ["Nb", "8b", 0.125, 0.125, 0.625], ["Se", "32h", 0.076, 0.2719, 0.9342]], "relaxed_in": "r²SCAN+rVV10", "starting_structure": "a calculated one, made by putting other elements into a structure from the Materials Project or the Crystallography Open Database and relaxing it with the learned potential PET-OMat"}, "values": {"r²SCAN_gap_without_the_coupling_eV": 2.21, "r²SCAN_gap_with_the_coupling_eV": 2.2, "valence_top_at": "near k = (0, 0, 0.83)", "conduction_bottom_at": "Γ", "valence_spin_splitting_meV": 0, "valence_spin_splitting_coefficient_α_eV_Å": 0, "conduction_spin_splitting_meV": 0, "conduction_spin_splitting_coefficient_α_eV_Å": 0}, "ground_state": {"method": "r²SCAN+rVV10", "program": "dft", "energy_above_hull_meV_per_atom": 39, "magnetic_order": "none"}, "notes_on_the_results": {"notes": ["Without the coupling, neither edge is a threefold level that lies clear of the other bands, so no split-off energy is given."]}, "run_times": {"this_property": ["r²SCAN single point, 2 runs (16 atoms): 17 s (20 k-points) and 40 s (81 k-points) on 4 vCPUs (Intel Xeon).", "r²SCAN single point with band energies (16 atoms, 20 k-points, bands at 28 k-points): 6 s on 16 vCPUs (AMD EPYC).", "r²SCAN single point with band energies (16 atoms, 20 k-points, bands at 9 k-points): 21 s on 4 vCPUs (Intel Xeon).", "r²SCAN+SOC single point with band energies (16 atoms, 20 k-points, with a search for the band edges over many further k-points): 51 s on 16 vCPUs (Intel Xeon).", "Together these used 20 vCPU-minutes."]}}